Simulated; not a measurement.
{"formula": "Ba4InBi8", "space_group": "Pmm2", "property": "plasma frequency and Fermi velocity", "method": {"name": "r²SCAN+rVV10", "program": "The DFT code and BoltzTraP2 26.3.1", "known_error": "In our tests on 28 metals, its plasma frequencies missed the measured ones by 13% in the median and were mostly too high, most of all in the magnets Fe and FeSn, at 1.7 and 2.6 times the measured."}, "notes": ["BoltzTraP2 interpolated the bands from 3870 irreducible k-points. The sums over the Fermi surface are at 300 K, without spin–orbit coupling. The plasma frequency is Drude's, unscreened. All electrons are taken to have one mean free path λ, which isn't calculated. Correlations that make electrons heavier are left out."], "structure": {"cell": {"a": 4.729, "b": 5.142, "c": 19.46}, "sites": [["Ba", "1a", 0, 0, 0], ["Ba", "1b", 0, 0.5, 0.4694], ["Ba", "1c", 0.5, 0, 0.1932], ["Ba", "1d", 0.5, 0.5, 0.6906], ["In", "1a", 0, 0, 0.763], ["Bi", "1a", 0, 0, 0.3374], ["Bi", "1a", 0, 0, 0.6081], ["Bi", "1b", 0, 0.5, 0.1536], ["Bi", "1b", 0, 0.5, 0.8557], ["Bi", "1c", 0.5, 0, 0.4978], ["Bi", "1c", 0.5, 0, 0.8577], ["Bi", "1d", 0.5, 0.5, 0.047], ["Bi", "1d", 0.5, 0.5, 0.3248]], "relaxed_in": "r²SCAN+rVV10", "starting_structure": "a calculated one from the Alexandria database"}, "values": {"plasma_frequency_eV": 3.67, "rms_fermi_velocity_1e5_m_per_s": 7.38, "resistivity_times_mean_free_path_1e-16_ohm_m2": 30.1, "lowest_plasma_frequency_eV": 1.25, "highest_plasma_frequency_eV": 4.61, "resistivity_times_mean_free_path_along_best_axis_1e-16_ohm_m2": 21.7, "resistivity_times_mean_free_path_along_worst_axis_1e-16_ohm_m2": 127}, "ground_state": {"method": "r²SCAN+rVV10", "program": "dft", "energy_above_hull_meV_per_atom": 62, "magnetic_order": "none"}, "notes_on_the_results": {"notes": ["The plasma frequency is 4.61 eV along b, 4.19 along a and 1.25 along c, with a root mean square of 3.67. On their own k-mesh, these sums have 0.34 states per eV and atom at the Fermi level.", "The resistivity times λ is 21.7 × 10⁻¹⁶ Ω m² along b, 21.9 along a and 127 along c, with a harmonic mean of 30.1."]}, "run_times": {"this_property": ["r²SCAN+rVV10 single point with band energies, 13 runs (13 atoms, 98 k-points): from 25 s (bands at 96 k-points) to 3.4 min (bands at 1,440 k-points) on 16 vCPUs, summing to 22 min.", "BoltzTraP2, band interpolation and Boltzmann transport, 5 runs (13 atoms, 8 bands): from 3 s (42 irreducible k-points) to 14 s (1,440 irreducible k-points) on 4 vCPUs (Intel Xeon), summing to 36 s.", "BoltzTraP2, band interpolation and Boltzmann transport (13 atoms, 8 bands, 3,870 irreducible k-points): 73 s on 32 vCPUs (AMD EPYC).", "Together these used 6.6 vCPU-hours."]}}